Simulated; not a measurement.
{"formula": "TaC", "space_group": "Fm-3m", "property": "dilute substitutional solute", "of": {"solute": "Si"}, "method": {"name": "r²SCAN supercell, relaxed in a fixed cell and corrected for its strain", "program": "dft", "known_error": "In pure non-magnetic metals, plain r²SCAN missed 22 measured heats of solution by 0.13 eV on average and up to 0.5, 32 changes of volume by 0.6 Å³ and up to 3.8, with transition metals' the worst, and 18 bindings with a vacancy by 0.07 eV and up to 0.2, and all three heats at saturation were 0.3 to 0.7 eV too high; no compound was checked."}, "notes": ["One atom of Si took the place of one of Ta or C in a supercell of 54 atoms that repeats every 9.5 Å, and the atoms were relaxed in the fixed cell. Each of two unlike sites was calculated.", "No site between the atoms was calculated. Each relaxation kept its starting symmetry, so a lower form with less would have been missed. Zero-point motion and the entropy of vibrations are left out.", "The values leave out spin–orbit coupling."], "values": {"replaces": "Ta", "heat_of_solution_from_its_element_eV": 1.97, "chemical_potential_of_the_replaced_atom_for_that_heat_from_its_element_eV": -1.38, "heat_of_solution_at_saturation_eV": 2.56, "change_of_volume_Å3_per_solute_atom": -4.1, "strongest_binding_with_a_neighbouring_vacancy_that_is_not_rare_at_that_chemical_potential_eV": -0.22, "that_vacancy_is_of": "C"}, "structure": {"cell": {"a": 4.462}, "sites": [["Ta", "4a", 0, 0, 0], ["C", "4b", 0.5, 0.5, 0.5]], "relaxed_in": "r²SCAN", "starting_structure": "a measured one from the Crystallography Open Database"}, "ground_state": {"method": "r²SCAN", "program": "dft", "energy_above_hull_meV_per_atom": 0, "magnetic_order": "none"}, "notes_on_the_results": {"notes": ["Its heat of solution on Ta is 1.97 eV, counted from Si (space group Fd-3m). That is for the growth of the host that favours the solute most, with a chemical potential, counted from the element at 0 K, of −1.38 eV for Ta, in equilibrium with elemental C. It would be 3.65 eV on C, in the growth that favours each. So those differences aren't site preferences. In a growth in which the host is poorest in Ta, the Si prefers the site of Ta to that of C by 2.04 eV. In a growth in which the host is poorest in C, the Si prefers the site of Ta to that of C by 1.32 eV. At saturation the heat on Ta is 2.56 eV, with chemical potentials, counted from the elements at 0 K, of −0.24 eV for Si and −1.02 eV for Ta, in equilibrium with solid SiC from the Materials Project. The higher that is, the less dissolves.", "Relaxing moves the nearest atoms: 6 C by 0.13 Å inwards on average. By the cell's stress and the host's bulk modulus, each atom of Si would shrink the crystal by 4.1 Å³, or 37% of a mean atom's volume. For the fixed cell's strain, 0.02 eV has been taken off its energy there. No moment was put on the solute.", "Its binding energy with a vacancy of C at 2.23 Å is −0.22 eV, so they repel. There the Si, which is on Ta, moves 0.19 Å away from the empty site. With other neighbours it is −0.46 eV for Ta at 3.16 Å. Each is counted from the solute and the vacancy in cells of their own, with every cell corrected for its strain. A lone vacancy takes 0.65 eV on C and 1.86 eV on Ta, in the growth for which the heat of solution is given. A kind that takes over 0.3 eV more than the cheapest is rare, and its binding doesn't count."]}, "run_times": {"this_property": ["Choice of a supercell: 5 s on 16 vCPUs (Intel Xeon).", "r²SCAN single point, 3 runs (2 atoms, 18×18×18 k-mesh): 5 to 10 s each on 4 vCPUs (Intel Xeon), summing to 22 s.", "r²SCAN single point, 16 runs: from 12 s (53 atoms, 3×3×3 k-mesh, spin-polarised) to 87 s (54 atoms, 6×6×6 k-mesh) on 16 vCPUs, summing to 8.7 min.", "r²SCAN relaxation in a fixed cell, 12 runs (3×3×3 k-mesh): from 7 s (54 atoms, 5 steps) to 42 s (53 atoms, 9 steps) on 16 vCPUs, summing to 4.2 min.", "Together these used 3.5 vCPU-hours.", "Its runs, timed or not, include those on the perfect crystal, but not any shared ones behind its elements' energies and its competing phases."]}}